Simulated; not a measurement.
{"material": "amorphous Sb₃₅Te₆₅", "family": "selector and phase-change alloys", "design": {"base": "Te", "second": "Sb", "second_percent": 35, "third": null, "third_percent": 0, "fourth": null, "fourth_percent": 0}, "nominal_atomic_percent": {"Sb": 35.0, "Te": 65.0}, "method": "A learned potential (a NEP) cooled 6 melts of about 99 atoms (starting temperature 1200 K) at 2.1 to 6.3 K/ps, under 0.3 GPa, and another, PET-MAD, annealed them. r²SCAN+rVV10 then relaxed each glass's atoms and volume at 0 K. The melts were cooled under a load, which was chosen to bring six trial glasses near their measured densities. So fast a quench leaves more disorder than a real glass has, and the composition may really crystallise or unmix. The cells were relaxed in r²SCAN+rVV10 at one k-point, without spin, first by VASP and then more tightly by our DFT code, which moved a cell's atoms by up to 1.26 Å. The density, the neighbours, the spectrum and HSE06's levels are our DFT code's, of the cells as it left them. The moduli, the formation energy and any dielectric constant are VASP's, of the cells as VASP had left them. A cell counts as relaxed if no force is over 0.15 eV/Å. A learned potential proposes how the ions follow a strain or a field, and directions in which it slides are pinned. That can leave one cell's modulus a fifth too high. The moduli are Voigt's averages, an upper bound. Neighbours are counted within 0.4 Å of the sum of their covalent radii but not across four-membered rings, and their means are over the atoms. The mean bond length averages each kind of bond's median. The formation energy is from the elements' crystals and molecules, whose runs had their own cutoff and k-meshes, with no correction. The electrons' responses are plain r²SCAN's. The spectrum is our DFT code's, of independent electrons on a 2×2×2 mesh, with the empty bands raised by HSE06's shift. Tauc's line is fitted where α is 100,000 to 400,000 per cm. The index is at 1550 nm, from that spectrum alone. The index leaves out the defects' absorption, below the Tauc gap or under 0.25 eV in r²SCAN. From that cut up to the foot of the range of Tauc's fit, or to 0.2 eV above the cut if that is higher, ε₂ is capped by a curve of Tauc's form, (1 − cut/E)², which is scaled to meet the spectrum there, so that ε₂ falls to zero with no step. That shape is a choice. The index's standard error holds the cut and the cap still. A nearly gapless cell's index can be a fifth from the others'. The gap between a cell's HSE06 levels is left out where its gap at Γ in r²SCAN+rVV10 is under 0.25 eV, as such a cell may have a lower state with spin.", "check_against_measurements": {"summary": "Against measurements on chalcogenide films and glasses, this method's mean error, and its root-mean-square error in a change, were: density 3% low and 4% (32 cases, and 1 with no value); Young's modulus 14% low and 20% (32 cases); index 7% high and 11% (18 cases); dielectric constant κ 4% high and 24% (8 cases, and 2 with no value); Tauc gap 22% low and 29% (27 cases). Over amorphous materials of all sorts, they were 1% high and 2% for 50 bond lengths, and 1% high and 13% for 53 coordination numbers. Between like materials the Tauc gap did no better than predicting no change. There were too few cases to judge dielectric constant κ. No formation energy or thermal conductivity was compared. The check didn't have the cap on the spectrum, or our DFT code's relaxation, spectra and levels, so the errors with those are untested.", "properties": {"density": {"bar": "met", "least_change_taken_as_resolved": "10%"}, "Young's modulus": {"bar": "missed, with an error in a change of 20%, against a bar of 13% and 44% for predicting no change", "least_change_taken_as_resolved": "22%"}, "refractive index": {"bar": "missed, with an error in a change of 11%, against a bar of 3.5% and 22% for predicting no change", "least_change_taken_as_resolved": "13%"}, "mean bond length": {"bar": "missed, with an error in a change of 2.7% among films, against a bar of 2% and 22% for predicting no change", "least_change_taken_as_resolved": "4%"}, "mean coordination number": {"bar": "missed, with an error in a change of 13% (15% among films), against a bar of 10% and 69% for predicting no change", "least_change_taken_as_resolved": "17%"}}, "failed": {"Tauc gap, between like materials": "an error in a change of 29%, against a bar of 9% and 24% for predicting no change"}}, "density_g_per_cm3": {"mean": 5.888, "standard_error": 0.012, "cells": 6}, "youngs_modulus_gpa": null, "refractive_index": {"mean": 5.043, "standard_error": 0.048, "cells": 6}, "tauc_gap_ev": {"mean": 0.652, "standard_error": 0.029, "cells": 6}, "mean_coordination": {"mean": 2.652, "standard_error": 0.017, "cells": 6}, "mean_bond_length_angstrom": {"mean": 2.892, "standard_error": 0.004, "cells": 6}, "formation_energy_ev_per_atom": {"mean": 0.011, "standard_error": 0.004, "cells": 6}, "reuss_lower_bound_on_youngs_modulus_gpa": null, "neighbours": {"Sb": {"Sb": {"number": 0.106, "median_distance_angstrom": 2.943}, "Te": {"number": 3.298, "median_distance_angstrom": 2.901}}, "Te": {"Sb": {"number": 1.773, "median_distance_angstrom": 2.901}, "Te": {"number": 0.475, "median_distance_angstrom": 2.82}}}, "spectrum": {"note": "Near and below the gap it includes the defect states that so fast a quench leaves. There one cell's transition can dominate, and so coarse a mesh can exaggerate it.", "photon_energy_ev": [0.2, 0.7, 1.2, 1.7, 2.2, 2.7, 3.2, 3.7], "epsilon_2": [0.0, 5.765, 10.846, 19.939, 24.595, 23.786, 18.85, 14.398]}, "each_cells_hse06_gap_between_levels_at_gamma_ev": null, "hse06_shift_of_the_spectrum_ev": 0.24, "each_cells_refractive_index": [5.194, 5.025, 5.137, 4.862, 5.065, 4.968], "notes_on_the_results": {"why_null": "Values of each_cells_hse06_gap_between_levels_at_gamma_ev, youngs_modulus_gpa and reuss_lower_bound_on_youngs_modulus_gpa that aren't known to be sound are left out.", "remarks": ["6 of the 6 melts showed Bragg peaks at first, and ended amorphous only when cooled again, faster.", "Cell 1 gave no response to a field. As VASP had left it, its gap in r²SCAN is under 0.25 eV, which is too narrow for a finite field.", "Cell 2 gave no response to a field. As VASP had left it, its gap in r²SCAN is under 0.25 eV, which is too narrow for a finite field.", "Cell 3 gave no response to a field. As VASP had left it, its gap in r²SCAN is under 0.25 eV, which is too narrow for a finite field.", "Cell 4 gave no response to a field. As VASP had left it, its gap in r²SCAN is under 0.25 eV, which is too narrow for a finite field.", "HSE06's highest filled and lowest empty levels at Γ may be a defect's.", "HSE06's shift is how much further apart it puts the six levels on each side of the gap, on average, than r²SCAN does.", "Tauc's line is fitted to the cells' mean r²SCAN spectrum of independent electrons, raised by HSE06's shift, where α is 100,000 to 400,000 cm⁻¹.", "The cells that have a spectrum have a mean density of 5.888 g/cm³.", "These cells' mean spectrum absorbs at the index's wavelength (α is about 50,000 cm⁻¹, before any cap), so that figure is the real part.", "The index depends on the place and the shape of its cut. With a linear ramp from 0.2 eV below the cut to 0.2 eV above it, in place of the cap, it would be 5.019."]}, "run_times": ["melt and quench on a learned NEP in LAMMPS, and an anneal on PET-MAD-S 1.6, 6 runs (97 to 102 atoms): 1,149 to 1,342 s each on 4 vCPUs (AMD EPYC).", "r²SCAN+rVV10 relaxation in our DFT code, 6 runs (97 to 102 atoms): 155 to 492 s each on 8 vCPUs (AMD EPYC, Intel Xeon).", "r²SCAN optical spectrum and HSE06 levels in our DFT code, 6 runs (97 to 102 atoms): 133 to 451 s each on 16 vCPUs (AMD EPYC, Intel Xeon)."]}